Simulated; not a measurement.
{"series": "A free film of a compound in the phase monoclinic (P2₁/c) with (-111) faces, 5 layers of cations thick, with its lattice free, bare", "what_changes": "the compound", "about": "These values are gathered from the members' own records, and the series may have further members that aren't given here. A pair of members is compared in the methods that have both. The methods disagree on it if two put it in opposite orders, each by more than any stated margin, and it's otherwise too close to tell if one is within that margin. Signs are counted likewise. A percentage is null where the mean size is within the margin. Agreement between methods doesn't show that they're right.", "quantities": [{"quantity": "the mean surface energy of its two faces, in J/m²", "methods_and_checks": ["Single points, in VASP unless another code is named, on r²SCAN+rVV10 structures that the learned potential PET-MAD searched, at 0 K with static nuclei. One-shot HSE06 is HSE06's energy and levels on r²SCAN+rVV10's orbitals, without self-consistency. r²SCAN+rVV10's bare surface energies, as means over Wulff shapes, against 17 measured on oxides, nearly all by calorimetry on powders: 28% off on average (our mark is 25%), and 7 are too large in size; the changes between them are 79% off (mark 50%), and 37 of 49 go the right way. This missed our marks. The measurements disagree too: monoclinic ZrO2 has 3.45 J/m² by its heat of solution (Radha et al., 2009), and 1.93 by that of adsorbing water (Drazin and Castro, 2015). r²SCAN+rVV10's shifts of the outer atoms, against 18 from diffraction on TiO2, Al2O3, MgO and ZnO: 64% off on average (our mark is 40%), and 12 are too large in size; 16 of 18 have the right sign. This missed our marks. A search with twice the effort, from another seed, found a lower form, by over 0.02 J/m², in 0 of 40 bare films that keep their phase. The largest gain was 0.00 J/m², or 0% of their mean surface energy. The records give the forms so found, but a film with no such start may have missed as much."], "members": [{"member": "HfO2", "r²SCAN+rVV10": 1.473, "r²SCAN": 1.246, "PBEsol": 1.146, "LDA": 1.316, "one-shot HSE06": 1.105}, {"member": "ZrO2", "r²SCAN+rVV10": 1.333, "r²SCAN": 1.124, "PBEsol": 1.034, "LDA": 1.205, "one-shot HSE06": 1.01}, {"member": "Hf0.5Zr0.5O2", "r²SCAN+rVV10": 1.399, "r²SCAN": 1.181, "PBEsol": 1.087, "LDA": 1.258, "one-shot HSE06": 1.055}], "agreement": {"margin": 0.02, "all methods": {"on_each_member's_sign": {"agree": 3, "disagree": 0}, "on_each_pair's_order": {"agree": 3, "disagree": 0}}, "r²SCAN against r²SCAN+rVV10": {"on_each_member's_sign": {"agree": 3, "disagree": 0}, "on_each_pair's_order": {"agree": 3, "disagree": 0}, "mean_difference": -0.218, "mean_absolute_difference_as_percent_of_the_mean_size": 15.6, "mean_absolute_difference_in_changes_between_members_as_percent_of_their_mean_size": 12.9}, "PBEsol against r²SCAN+rVV10": {"on_each_member's_sign": {"agree": 3, "disagree": 0}, "on_each_pair's_order": {"agree": 3, "disagree": 0}, "mean_difference": -0.313, "mean_absolute_difference_as_percent_of_the_mean_size": 22.3, "mean_absolute_difference_in_changes_between_members_as_percent_of_their_mean_size": 20.0}, "LDA against r²SCAN+rVV10": {"on_each_member's_sign": {"agree": 3, "disagree": 0}, "on_each_pair's_order": {"agree": 3, "disagree": 0}, "mean_difference": -0.142, "mean_absolute_difference_as_percent_of_the_mean_size": 10.1, "mean_absolute_difference_in_changes_between_members_as_percent_of_their_mean_size": 20.7}, "one-shot HSE06 against r²SCAN+rVV10": {"on_each_member's_sign": {"agree": 3, "disagree": 0}, "on_each_pair's_order": {"agree": 3, "disagree": 0}, "mean_difference": -0.345, "mean_absolute_difference_as_percent_of_the_mean_size": 24.6, "mean_absolute_difference_in_changes_between_members_as_percent_of_their_mean_size": 32.1}}}, {"quantity": "the film's energy over the compound's usual crystal, in meV per cation", "methods_and_checks": ["Single points, in VASP unless another code is named, on r²SCAN+rVV10 structures that the learned potential PET-MAD searched, at 0 K with static nuclei. One-shot HSE06 is HSE06's energy and levels on r²SCAN+rVV10's orbitals, without self-consistency. r²SCAN+rVV10's bare surface energies, as means over Wulff shapes, against 17 measured on oxides, nearly all by calorimetry on powders: 28% off on average (our mark is 25%), and 7 are too large in size; the changes between them are 79% off (mark 50%), and 37 of 49 go the right way. This missed our marks. The measurements disagree too: monoclinic ZrO2 has 3.45 J/m² by its heat of solution (Radha et al., 2009), and 1.93 by that of adsorbing water (Drazin and Castro, 2015). r²SCAN+rVV10's shifts of the outer atoms, against 18 from diffraction on TiO2, Al2O3, MgO and ZnO: 64% off on average (our mark is 40%), and 12 are too large in size; 16 of 18 have the right sign. This missed our marks. A search with twice the effort, from another seed, found a lower form, by over 0.02 J/m², in 0 of 40 bare films that keep their phase. The largest gain was 0.00 J/m², or 0% of their mean surface energy. The records give the forms so found, but a film with no such start may have missed as much."], "members": [{"member": "HfO2", "r²SCAN+rVV10": 400.5, "r²SCAN": 338.8, "PBEsol": 311.5, "LDA": 357.9, "one-shot HSE06": 300.4}, {"member": "ZrO2", "r²SCAN+rVV10": 369.3, "r²SCAN": 311.4, "PBEsol": 286.5, "LDA": 333.7, "one-shot HSE06": 279.7}, {"member": "Hf0.5Zr0.5O2", "r²SCAN+rVV10": 383.8, "r²SCAN": 324.0, "PBEsol": 298.2, "LDA": 345.2, "one-shot HSE06": 289.6}], "agreement": {"margin": 3.0, "all methods": {"on_each_member's_sign": {"agree": 3, "disagree": 0}, "on_each_pair's_order": {"agree": 3, "disagree": 0}}, "r²SCAN against r²SCAN+rVV10": {"on_each_member's_sign": {"agree": 3, "disagree": 0}, "on_each_pair's_order": {"agree": 3, "disagree": 0}, "mean_difference": -59.8, "mean_absolute_difference_as_percent_of_the_mean_size": 15.6, "mean_absolute_difference_in_changes_between_members_as_percent_of_their_mean_size": 12.2}, "PBEsol against r²SCAN+rVV10": {"on_each_member's_sign": {"agree": 3, "disagree": 0}, "on_each_pair's_order": {"agree": 3, "disagree": 0}, "mean_difference": -85.8, "mean_absolute_difference_as_percent_of_the_mean_size": 22.3, "mean_absolute_difference_in_changes_between_members_as_percent_of_their_mean_size": 19.9}, "LDA against r²SCAN+rVV10": {"on_each_member's_sign": {"agree": 3, "disagree": 0}, "on_each_pair's_order": {"agree": 3, "disagree": 0}, "mean_difference": -38.9, "mean_absolute_difference_as_percent_of_the_mean_size": 10.1, "mean_absolute_difference_in_changes_between_members_as_percent_of_their_mean_size": 22.4}, "one-shot HSE06 against r²SCAN+rVV10": {"on_each_member's_sign": {"agree": 3, "disagree": 0}, "on_each_pair's_order": {"agree": 3, "disagree": 0}, "mean_difference": -94.6, "mean_absolute_difference_as_percent_of_the_mean_size": 24.6, "mean_absolute_difference_in_changes_between_members_as_percent_of_their_mean_size": 33.7}}}, {"quantity": "the film's gap, in eV", "methods_and_checks": ["Single points, in VASP unless another code is named, on r²SCAN+rVV10 structures that the learned potential PET-MAD searched, at 0 K with static nuclei. One-shot HSE06 is HSE06's energy and levels on r²SCAN+rVV10's orbitals, without self-consistency. The crystals' ionisation energies in HSE06, one-shot or self-consistent, against 9 from photoemission on oxides and GaN: 7% off on average (our mark is 10%), and 3 are too large in size; the changes between them are 71% off (mark 50%), and 24 of 27 go the right way. This missed our marks. A search with twice the effort, from another seed, found a lower form, by over 0.02 J/m², in 0 of 40 bare films that keep their phase. The largest gain was 0.00 J/m², or 0% of their mean surface energy. The records give the forms so found, but a film with no such start may have missed as much. One-shot gaps are wider than self-consistent ones by 10% in TiO2, 32% in CeO2, and within 5% of them in our other compounds that had both."], "members": [{"member": "HfO2", "r²SCAN+rVV10": 4.18, "one-shot HSE06": 5.4}, {"member": "ZrO2", "r²SCAN+rVV10": 3.9, "one-shot HSE06": 5.08}, {"member": "Hf0.5Zr0.5O2", "r²SCAN+rVV10": 3.96, "one-shot HSE06": 5.16}], "agreement": {"margin": 0.05, "one-shot HSE06 against r²SCAN+rVV10": {"on_each_member's_sign": {"agree": 3, "disagree": 0}, "on_each_pair's_order": {"agree": 3, "disagree": 0}, "mean_difference": 1.2, "mean_absolute_difference_as_percent_of_the_mean_size": 29.9, "mean_absolute_difference_in_changes_between_members_as_percent_of_their_mean_size": 14.3}}}, {"quantity": "the crystal's ionisation energy through the film's faces, as their mean, in eV", "methods_and_checks": ["Single points, in VASP unless another code is named, on r²SCAN+rVV10 structures that the learned potential PET-MAD searched, at 0 K with static nuclei. One-shot HSE06 is HSE06's energy and levels on r²SCAN+rVV10's orbitals, without self-consistency. The crystals' ionisation energies in HSE06, one-shot or self-consistent, against 9 from photoemission on oxides and GaN: 7% off on average (our mark is 10%), and 3 are too large in size; the changes between them are 71% off (mark 50%), and 24 of 27 go the right way. This missed our marks. A search with twice the effort, from another seed, found a lower form, by over 0.02 J/m², in 0 of 40 bare films that keep their phase. The largest gain was 0.00 J/m², or 0% of their mean surface energy. The records give the forms so found, but a film with no such start may have missed as much. One-shot gaps are wider than self-consistent ones by 10% in TiO2, 32% in CeO2, and within 5% of them in our other compounds that had both."], "members": [{"member": "HfO2", "r²SCAN+rVV10": 7.28, "one-shot HSE06": 8.02}, {"member": "ZrO2", "r²SCAN+rVV10": 7.16, "one-shot HSE06": 7.89}, {"member": "Hf0.5Zr0.5O2", "r²SCAN+rVV10": 7.21, "one-shot HSE06": 7.94}], "agreement": {"margin": 0.05, "one-shot HSE06 against r²SCAN+rVV10": {"on_each_member's_sign": {"agree": 3, "disagree": 0}, "on_each_pair's_order": {"agree": 2, "disagree": 0, "too_close_to_tell": 1}, "mean_difference": 0.733, "mean_absolute_difference_as_percent_of_the_mean_size": 10.2, "mean_absolute_difference_in_changes_between_members_as_percent_of_their_mean_size": 8.3}}}, {"quantity": "the mean strain of the free lattice, in per cent", "methods_and_checks": ["Single points, in VASP unless another code is named, on r²SCAN+rVV10 structures that the learned potential PET-MAD searched, at 0 K with static nuclei. One-shot HSE06 is HSE06's energy and levels on r²SCAN+rVV10's orbitals, without self-consistency. It hasn't been checked against measurements. A search with twice the effort, from another seed, found a lower form, by over 0.02 J/m², in 0 of 40 bare films that keep their phase. The largest gain was 0.00 J/m², or 0% of their mean surface energy. The records give the forms so found, but a film with no such start may have missed as much."], "members": [{"member": "HfO2", "r²SCAN+rVV10": -0.89}, {"member": "ZrO2", "r²SCAN+rVV10": -0.89}, {"member": "Hf0.5Zr0.5O2", "r²SCAN+rVV10": -0.89}]}]}